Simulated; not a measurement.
{"formula": "Mn4B2S6O25", "space_group": "P-3", "property": "magnetic ground state among collinear orders", "method": {"name": "r²SCAN+U (U = 1.7 eV on Mn)", "program": "dft", "known_error": "On oxides and halides with a U in our tests, it told rightly whether a magnet has a net moment or is an antiferromagnet in 158 of 184, missed measured ordered moments by 0.3 μB on average, and gave an order to 10 of 11 that really have none. Its competing phases and elements may have used one too. Put on one zero, their energies agreed within 0.13 meV per atom in nine of ten, but about one magnetic run in fifty ended in another state."}, "notes": ["The moments are spins alone, and a site's is that within a sphere whose radius is about 0.4 of its atom's shortest bond.", "A label such as Mn1 counts that element's sites, in the structure's order.", "In our tests on oxides of divalent Mn or Ni, the gap in r²SCAN with a U was mostly too narrow, by up to 1.8 eV."], "caution": "Some of these results are doubtful; see the notes after them.", "values": {"magnetic_order": "ferrimagnetic", "kind_of_order_is_decided_in_this_method": true, "net_moment_μB_per_formula_unit": 0.0, "site_moments_μB": {"Mn1": 4.25, "Mn2": -4.24}, "list_of_orders": [{"order": "the ground state's order (spins opposed in all of the Mn1–Mn2 pairs at 3.22 Å, all at 4.57 Å and none of the Mn2–Mn2 pairs at 4.74 Å)", "energy_meV_per_magnetic_atom": -4.2}, {"order": "spins opposed in all of the Mn1–Mn2 pairs at 3.22 Å, all at 4.57 Å and 1/3 of the Mn2–Mn2 pairs at 4.74 Å", "energy_meV_per_magnetic_atom": -3.7}, {"order": "spins opposed in all of the Mn1–Mn2 pairs at 3.22 Å, all at 4.57 Å and 2/3 of the Mn2–Mn2 pairs at 4.74 Å", "energy_meV_per_magnetic_atom": -3.3}, {"order": "parallel spins", "energy_meV_per_magnetic_atom": 0}]}, "structure": {"cell": {"a": 8.132, "c": 7.786}, "sites": [["Mn", "2d", "1/3", "2/3", 0.0441], ["Mn", "2d", "1/3", "2/3", 0.4571], ["B", "2c", 0, 0, 0.1738], ["S", "6g", 0.0387, 0.345, 0.7509], ["O", "1a", 0, 0, 0], ["O", "6g", 0.0605, 0.87, 0.2535], ["O", "6g", 0.1178, 0.6109, 0.2506], ["O", "6g", 0.1502, 0.4146, 0.9082], ["O", "6g", 0.1535, 0.418, 0.5963]], "relaxed_in": "r²SCAN+U (U = 1.7 eV on Mn)", "starting_structure": "a calculated one from the Open Quantum Materials Database"}, "ground_state": {"method": "r²SCAN+U", "program": "dft", "energy_above_hull_meV_per_atom": 0}, "notes_on_the_results": {"notes": ["By their coarse meshes of k-points, the list's energies can be several meV off.", "Its opposed Mn moments are equal, as in an antiferromagnet, and it counts as ferrimagnetic only because no symmetry relates their sites. Spins are opposed in all of the Mn1–Mn2 pairs at 3.22 Å and in all at 4.57 Å.", "This is the lowest state found from 18 collinear starts. The list's distances and energies, per Mn, are from rougher runs with fewer k-points, on the structure relaxed from parallel spins. With the full k-points, and relaxed only where that promised a gain, this state lies 4.2 meV per Mn below parallel spins. Relaxing this order promised next to no gain, so its structure is the one to which the parallel start relaxed. The list leaves out further states, from −2.9 up."]}}